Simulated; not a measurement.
{"formula": "ScTaPd6", "space_group": "P4/mmm", "property": "Bader charges", "method": {"name": "r²SCAN, with Bader's analysis of the density", "program": "our DFT code", "known_error": "In our tests on over 100 crystals, our DFT code's and VASP's mean charges of an element differed by 0.01 e in the median, and by about 0.3 e at most, in perchlorates, where our DFT code's match a calculation with all the electrons."}, "notes": ["Sites are numbered by element in the order of the structure's list, and are given only where an element's atoms differ by 0.05 e or more.", "A Bader charge is not an oxidation state: in a salt it's usually smaller, and in an alloy it also counts how the atoms share the space.", "Our own script averages the atoms' charges, and gives any maximum of the density on a bond between two like atoms of a non-metal or metalloid to those atoms.", "Electrons between the atoms, as in an electride, count as an atom's unless the density has a maximum there.", "The values leave out spin–orbit coupling."], "values": {"mean_charges_e": {"Sc": 1.67, "Ta": 1.6, "Pd": -0.54}, "charges_of_unlike_sites_e": {"Pd1": -0.61, "Pd2": -0.48, "Pd3": -0.54}, "mean_basin_volumes_Å3": {"Sc": 9.9, "Ta": 12.9, "Pd": 16.7}}, "structure": {"cell": {"a": 3.945, "c": 7.918}, "sites": [["Sc", "1a", 0, 0, 0], ["Ta", "1b", 0, 0, 0.5], ["Pd", "1c", 0.5, 0.5, 0], ["Pd", "1d", 0.5, 0.5, 0.5], ["Pd", "4i", 0, 0.5, 0.2579]], "relaxed_in": "r²SCAN", "starting_structure": "a calculated one from the Alexandria database"}, "ground_state": {"method": "r²SCAN", "program": "our DFT code", "energy_above_hull_meV_per_atom": 10, "magnetic_order": "none"}, "run_times": {"this_property": ["Our DFT code, r²SCAN single point with Bader charges (8 atoms, 810 k-points): 21 s on 4 vCPUs (AMD EPYC)."]}}